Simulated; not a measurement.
{"material": "an amorphous solid of 25.0% Ge, 25.0% Sb, 50.0% Te by atoms", "nominal_atomic_percent": {"Ge": 25.0, "Sb": 25.0, "Te": 50.0}, "how_its_cells_were_made": "A learned potential (a NEP) cooled 6 melts of about 96 atoms (starting temperature 1200 K) at 0.7 to 6.3 K/ps, under 0.3 GPa, and another, PET-MAD, annealed them. VASP, in r²SCAN+rVV10 without spin, then relaxed each glass's atoms and volume at 0 K. The melts were cooled under a load, which was chosen to bring six trial glasses near their measured densities. So fast a quench leaves more disorder than a real glass has, and the composition may really crystallise or unmix.", "cell": "Number 6 of 6. One cell's values scatter about the glass's.", "atoms_in_the_cell": {"Ge": 24, "Sb": 24, "Te": 48}, "structure": {"method": "A learned potential's quench, last relaxed in r²SCAN+rVV10 by our DFT code.", "cubic_cell_side_angstrom": 14.547, "positions_angstrom": {"Ge": [[10.49, 7.93, 2.6], [8.13, 1.94, 2.5], [0.08, 2.37, 12.93], [3.31, 4.87, 13.92], [9.84, 4.83, 1.55], [4.7, 12.2, 4.7], [14.11, 0.09, 2.12], [11.54, 9.72, 12.91], [4.09, 11.76, 2.09], [0.13, 4.68, 6.41], [5.89, 0.9, 14.17], [11.83, 6.36, 10.61], [9.93, 13.35, 14.33], [1.51, 6.49, 11.16], [7.89, 5.68, 7.17], [12.59, 11.02, 1.63], [14.24, 1.69, 8.6], [7.12, 4.04, 10.92], [8.75, 4.88, 4.89], [2.37, 8.68, 5.45], [3.03, 5.55, 2.71], [7.55, 12.65, 2.13], [12.65, 8.43, 5.25], [12.18, 1.21, 5.23]], "Sb": [[8.35, 0.13, 10.6], [7.3, 9.99, 13.58], [5.47, 9.61, 11.3], [2.17, 1.34, 4.84], [7.89, 4.38, 13.48], [5.27, 5.85, 10.31], [9.24, 5.06, 9.47], [11.22, 2.52, 0.65], [8.19, 9.22, 4.66], [8.84, 9.93, 9.51], [2.94, 12.82, 8.44], [12.35, 3.99, 13.04], [14.53, 6.86, 7.98], [1.08, 12.1, 4.46], [12.93, 12.74, 3.63], [0.64, 12.93, 11.6], [13.56, 5.38, 0.62], [11.56, 9.72, 8.53], [9.97, 1.73, 8.82], [3.22, 12.66, 13.07], [12.29, 12.97, 9.34], [10.31, 13.81, 7.27], [3.67, 7.66, 0.12], [3.67, 5.27, 6.09]], "Te": [[7.54, 5.76, 2.72], [9.1, 1.74, 13.47], [7.23, 8.22, 7.27], [10.04, 10.85, 1.07], [4.8, 7.17, 4.22], [13.79, 10.87, 13.88], [1.77, 0.56, 10.13], [11.18, 5.51, 3.89], [2.82, 7.3, 8.17], [1.95, 3.07, 7.45], [8.58, 2.3, 5.16], [14.12, 4.89, 10.04], [3.13, 4.2, 11.31], [4.04, 10.54, 6.67], [4.07, 3.26, 3.77], [11.32, 6.95, 7.88], [5.99, 7.0, 13.09], [2.09, 10.04, 2.75], [0.71, 5.92, 4.14], [5.51, 3.55, 0.35], [1.36, 3.43, 0.59], [13.8, 2.38, 3.36], [10.66, 10.35, 5.46], [12.32, 3.46, 6.76], [7.69, 13.22, 8.23], [5.9, 0.32, 2.36], [0.46, 7.19, 13.63], [4.55, 0.04, 5.92], [9.74, 14.26, 2.48], [2.14, 14.22, 2.33], [3.29, 0.83, 13.56], [13.15, 8.77, 10.84], [6.0, 1.7, 10.75], [13.19, 8.63, 2.59], [14.01, 14.2, 6.8], [7.29, 12.83, 13.67], [10.4, 11.77, 11.4], [2.92, 9.31, 12.45], [4.88, 12.53, 10.69], [7.38, 11.98, 5.03], [10.72, 6.92, 0.11], [1.21, 10.93, 9.66], [13.44, 0.16, 14.14], [12.11, 1.04, 10.61], [14.5, 10.04, 6.34], [5.77, 4.15, 7.68], [8.81, 7.52, 11.05], [5.79, 9.58, 1.45]]}}, "density": {"method": "The volume that VASP's r²SCAN+rVV10 gave after the learned potential's quench.", "known_error": "It was about 4% under the measured density in 32 chalcogenide glasses and films.", "g_per_cm3": 5.82}, "thermal_conductivity": {"method": "Calculated by the harmonic theory of Allen and Feldman, in r²SCAN+rVV10 without spin, by our plane-wave PAW DFT code. That relaxed the cell's atoms again at its volume, to 0.003 eV/Å, and found its force constants by perturbation theory, at 300 eV and Γ. They were interpolated to 4×4×4 wavevectors. The long-ranged forces of the Born charges are left out in this cell, and the levels there are smeared by 0.05 eV. A mode's diffusivity sums its couplings to the others by the heat flux, and we gave that sum's delta function a Gaussian's standard deviation of 0.3 meV, which is four spacings of the lower half of the modes. The modes have Bose–Einstein statistics, and the structure is frozen at every temperature. Anharmonicity, the long free paths of sound waves, any electrons' heat and a film's interfaces are left out.", "known_error": "It usually reads low, and it failed its check on changes. For about 35 chalcogenide glasses and films at room temperature, it gave a median of about 0.75 of the measured value, and 0.6 to 1.15 for eight in ten. Most bulk selenides read about 0.7, as did Ge₂Sb₂Te₅, the best-measured film, while one laboratory's films and two Te-rich glasses mostly read high. It followed the changes among bulk Ge–Ga–Se glasses, but among like tellurides it did worse than assuming none. Other temperatures are unchecked, and many such glasses soften or crystallise below 600 K.", "at_300_k_w_per_m_k": 0.162, "along_x_y_and_z_at_300_k_w_per_m_k": [0.146, 0.19, 0.149], "by_temperature_w_per_m_k": {"100 K": 0.152, "150 K": 0.158, "200 K": 0.16, "250 K": 0.161, "300 K": 0.162, "400 K": 0.163, "500 K": 0.163, "600 K": 0.163}, "notes_on_the_results": {"cautions": ["Its response to a field was very uneven, or off by over 10% by the program's estimate, so it was run again without the field."]}}, "notes_on_the_results": {"remarks": ["3 of the 6 melts showed Bragg peaks at first, and ended amorphous only when cooled again, faster."]}, "run_times": ["r²SCAN+rVV10 relaxation, perturbation theory with a field and Allen–Feldman sums in our DFT code (96 atoms): 1,070 s on 16 vCPUs (AMD EPYC).", "r²SCAN+rVV10 relaxation, perturbation theory and Allen–Feldman sums in our DFT code (96 atoms): 899 s on 16 vCPUs (AMD EPYC)."]}